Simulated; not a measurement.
{"formula": "Na2Fe(PO4)F", "space_group": "Pbcn", "property": "effective masses", "method": {"name": "r²SCAN+U without spin–orbit coupling or phonons, as the bare bands' conductivity masses, averaged over each edge's carriers at 300 K", "program": "The DFT code and BoltzTraP2 26.3.1"}, "notes": ["A carrier's mass is the harmonic mean over directions.", "The distance to the next band is the least at one k-point, among the states within 0.1 eV of the edge.", "A density-of-states mass is that of one band with both spins which would hold as many carriers.", "The moments are held in their order, which a real crystal may have lost at 300 K. Another order, even of nearly the same energy, can halve or double a heavy mass.", "Values are capped at 50 mₑ. A heavier mass is only rough, and the interpolation's noise can make it far too light.", "These masses can depend strongly on the U, and with the same U two codes differed by a quarter in one of our tests. Real carriers in such a crystal may hop as small polarons, which are left out.", "The remaining notes are on the crystal's structure and ground state.", "In our tests on oxides, the gap in r²SCAN with a U missed measured ones by 0.5 eV on average, and was about as often too wide as too narrow.", "r²SCAN+U can choose the wrong magnetic order, or give one to a crystal that really has none."], "caution": "Some of these results are doubtful; see the notes after them.", "structure": {"cell": {"a": 5.166, "b": 13.868, "c": 11.82}, "sites": [["Na", "8d", 0.2353, 0.2439, 0.1721], ["Na", "8d", 0.2372, 0.3753, 0.9153], ["Fe", "8d", 0.2309, 0.4904, 0.6742], ["P", "8d", 0.2008, 0.1198, 0.9132], ["O", "8d", 0.0986, 0.1061, 0.6014], ["O", "8d", 0.1651, 0.4644, 0.3498], ["O", "8d", 0.218, 0.2832, 0.3644], ["O", "8d", 0.2338, 0.3856, 0.5401], ["F", "4c", 0, 0.1036, 0.25], ["F", "4c", 0, 0.6226, 0.25]], "relaxed_in": "r²SCAN+U (U = 2.5 eV on Fe)", "starting_structure": "a calculated one from the Materials Project"}, "values": {"electron_mass_mₑ": 4.8, "electron_masses_by_direction_mₑ": {"along a": 4.1, "along c": 5.1, "along b": 5.3}, "electron_density_of_states_mass_mₑ": 1.8, "effective_density_of_conduction_states_at_300_K_per_cm3": 5.8e+19, "conduction_bottom_at": "Γ", "distance_to_the_next_conduction_band_of_its_spin_eV": 0.0, "distance_to_the_conduction_bottom_of_the_other_spin_eV": 0.15, "hole_mass_mₑ": 20, "hole_masses_by_direction_mₑ": {"along a": 8.7, "along c": 28, "along b": "over 50"}, "hole_density_of_states_mass_mₑ": 10, "effective_density_of_valence_states_at_300_K_per_cm3": 7.9e+20, "valence_top_at": "Γ", "distance_to_the_next_valence_band_of_its_spin_eV": 0.0, "distance_to_the_valence_top_of_the_other_spin_eV": 1.25}, "ground_state": {"method": "r²SCAN+U", "program": "dft", "energy_above_hull_meV_per_atom": 0, "magnetic_order": "ferromagnetic", "kind_of_order_is_decided_in_this_method": false}, "notes_on_the_results": {"notes": ["Holes, whose edge lies at Γ: 8.69 mₑ along a, 28.5 along c and 2700 along b, with a harmonic mean of 19.9. Their density-of-states mass, that of one band with both spins which would hold as many carriers as all their valleys do, is 9.96 mₑ. At the edge's own wavevector, the next band of its spin lies 0.01 eV lower. Among the states within 0.1 eV of the edge, that vertical distance falls to zero. The other spin's edge lies about 1.25 eV lower.", "The remaining notes are on the crystal's structure and ground state.", "The magnetic order is undecided, since the lowest states are too close to rank with confidence."], "on_the_method": {"known_error": "We have no test on magnets or on bands as narrow as its electrons' and holes', whose masses depend strongly on the functional and the U, and whose real carriers often hop as small polarons."}}, "run_times": {"this_property": ["r²SCAN+U single point with band energies, 9 runs (72 atoms, 60 k-points, spin-polarised): from 68 s (bands at 20 k-points) to 3.9 min (bands at 108 k-points) on 16 vCPUs (AMD EPYC), summing to 26 min.", "BoltzTraP2, band interpolation and Boltzmann transport (72 atoms, 23 bands, 120 irreducible k-points): 4 s on 4 vCPUs (AMD EPYC).", "Together these used 7.0 vCPU-hours."]}}